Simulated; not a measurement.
{"fragment": "OCHNCO", "formula": "C2HNO2", "face": "Cu(111)", "about": "Part of a network of reactions for the thermal atomic layer deposition of Cu on itself. The slab was cut from the crystal at rev-vdW-DF2's lattice (a = 3.608 Å), and is 6.2 Å thick, with its lowest 50% of atoms held. In rev-vdW-DF2's tests of this slab with Cl, CO and an adatom, a finer k-mesh than the energies' moved an energy of adsorption by up to 0.02 eV (1.4%), a wider cell (where the site was the same) by 0.03 eV (2.2%), and more held layers by 0.04 eV (3.0%), where the percentages are of those energies' mean size.", "method": "Plane-wave PAW DFT. rev-vdW-DF2 made the structures and vibrations, from starts that learned potentials proposed, and r²SCAN+rVV10, optB88-vdW and RPBE are single points on those structures. optB88-vdW is close kin to rev-vdW-DF2, so their agreement shows little, and RPBE has no dispersion, so it binds large fragments too weakly. A star marks what is adsorbed. Each fragment is alone in its cell on a clean face, where a film that grows is crowded and rough. Energies are electronic, with no zero-point energy unless they say so. The slab is Cu64, with its lowest 32 atoms held, in a cell of 0.90 nm² by 22.5 Å, with a dipole correction. Its k-mesh is 2×2 shifted for structures and 4×4 shifted for energies, which are extrapolated from a Gaussian smearing of 0.2 eV. Each energy had a search for lower electronic states. rev-vdW-DF2's also tested for a magnet, and the other methods have spin only where it found one. Free molecules and solids were relaxed in rev-vdW-DF2 too, in cells and meshes of their own, and each method has one cutoff for them and the slab. Atoms count as bonded within 1.22 times the sum of their covalent radii plus 0.1 Å, and hollows of different stacking aren't told apart. Wavenumbers are with the slab held still, so by the reduced mass the stretch of a bond to one of its atoms is too low, by up to about half where that atom is much the lighter.", "search": "The learned potential PET-MAD relaxed 112 starts, which were made by docking it at random sites. It then tried 96 changes to the lowest. Another learned potential relaxed 144 more starts. DFT relaxed 5 of the proposed structures.", "known_errors": ["Against 9 binding energies of H, O and small molecules on Ru, Rh and Ir, derived from measurements, the mean absolute error was 0.33 eV (29% of the mean size) in rev-vdW-DF2, 0.49 (43%) in r²SCAN+rVV10, 0.33 (29%) in optB88-vdW and 0.29 (25%) in RPBE. In rev-vdW-DF2, all of them were too strong. RPBE's error is mostly that of NH₃ and two alkanes, which it binds too weakly or not at all. In rev-vdW-DF2, 7 differences between them of over 0.2 eV (0.61 on average) were 25% off, and 100% had the right sign. So rev-vdW-DF2 missed our pass mark (0.2 eV and 25%, with differences under 50% off and 85% right in sign). Trends between faces are barely tested. No measured case had a halogen, a precursor or a large ligand, or was on Mo or a compound.", "A random 75 early fragments were searched again, about three times as hard and from another seed. In rev-vdW-DF2 that found a state over 0.1 eV lower (3% of a mean formation energy) in 6 of them, by at most 0.8 eV. The larger ones among them had had about 50 to 65 starts on PET-MAD, where later ones have 112."], "adsorption_energy_eV": {"reaction": "OCHNCO(g) → OCHNCO*", "rev-vdW-DF2": -0.87, "r²SCAN+rVV10": -1.29, "optB88-vdW": -0.89, "RPBE": 0.24, "range": "1.53 eV, 186% of their mean size (0.42 eV without RPBE)", "signs": "differ, but only by RPBE's"}, "formation_energy_eV": {"reaction": "2 H2O(g) + 2 CH4(g) + NH3(g) → OCHNCO* + 7 H2(g)", "rev-vdW-DF2": 4.26, "r²SCAN+rVV10": 4.55, "optB88-vdW": 4.07, "RPBE": 5.61, "range": "1.54 eV, 33% of their mean size (0.48 eV without RPBE)", "signs": "agree"}, "desorption": {"about": "Whole, by detailed balance with an ideal gas, assuming that every collision sticks with no barrier, on 15 sites a nm². It may react sooner. The adsorbate's atoms vibrate harmonically on a rigid slab, with imaginary modes and those under 50 cm⁻¹ raised to that, which understates the entropy of what is loosely bound.", "°C": [200, 300, 400], "rev-vdW-DF2_zero_point_change_on_adsorbing_eV": 0.0, "free_energy_of_adsorption_at_10_Pa_eV": {"rev-vdW-DF2": [0.49, 0.76, 1.04], "r²SCAN+rVV10": [0.07, 0.35, 0.62], "optB88-vdW": [0.46, 0.74, 1.02]}, "log10_rate_constant_per_s": {"rev-vdW-DF2": [9.2, 10.7, 11.7], "r²SCAN+rVV10": [4.7, 7.0, 8.6], "optB88-vdW": [8.9, 10.5, 11.5], "range": [4.5, 3.7, 3.1]}, "unbound_at_this_structure_or_too_weakly_bound_for_a_rate_in": ["RPBE"]}, "in_rev-vdW-DF2": {"bonded": "C to 1 Cu; N to 2 Cu; O to 1 Cu", "bonds_to_the_slab_Å": {"C2–Cu(s)": [1.98], "N3–Cu(s)": [2.08, 2.08], "O6–Cu(s)": [2.11]}, "own_bonds_Å": {"O1–C2": 1.21, "C2–N3": 1.42, "N3–C4": 1.36, "C4–H5": 1.1, "C4–O6": 1.25}, "bader_charge_e": -0.77, "bader_charges_e": {"O1": -1.08, "C2": 1.14, "N3": -1.13, "C4": 1.3, "H5": 0.11, "O6": -1.11}, "work_function_eV": {"clean": 5.02, "with_it": 5.15}, "d_band_centre_of_the_bonded_atoms_when_clean_eV": -2.44, "largest_move_of_a_slab_atom_Å": 0.16, "wavenumbers_cm-1": "56 93 131 178 207 236 262 288 458 549 724 959 968 1168 1301 1530 1687 2974", "poses_and_their_eV_above_it_on_the_structures_mesh": [["C to 1 Cu; N to 2 Cu; O to 1 Cu", 0.0], ["C to 1 Cu; N to 1 Cu; O to 1 Cu", 0.21], ["O to 1 Cu (×2); C to 1 Cu", 0.42]], "structure_Å": "O1 0.00 0.00 3.02; C2 0.01 0.48 1.91; N3 0.02 1.86 1.60; C4 0.01 2.85 2.54; H5 0.02 2.55 3.61; O6 0.00 4.05 2.21; Cu(s) 0.01 -0.32 0.09; Cu(s) -1.29 2.05 0.00; Cu(s) 1.31 2.06 -0.01; Cu(s) 0.01 4.34 0.12"}, "run_times": ["a search for a fragment's poses with the learned potential PET-MAD (70 atoms): 630 s on 16 vCPUs (Intel Xeon).", "relaxations with a learned potential, and not DFT (70 atoms): 25 s on one shared H100.", "rev-vdW-DF2 relaxation of a slab, 6 runs (64 to 70 atoms): 33 to 332 s each on 16 vCPUs (AMD EPYC, Intel Xeon).", "rev-vdW-DF2 single point on a slab, with a search for lower electronic states, 3 runs (64 to 70 atoms): 61 to 436 s each on 16 vCPUs (AMD EPYC, Intel Xeon).", "r²SCAN+rVV10 single point on a slab, with a search for lower electronic states, 2 runs (64 to 70 atoms): 156 to 576 s each on 16 vCPUs (AMD EPYC, Intel Xeon).", "optB88-vdW single point on a slab, with a search for lower electronic states, 2 runs (64 to 70 atoms): 51 to 56 s each on 16 vCPUs (AMD EPYC).", "RPBE single point on a slab, with a search for lower electronic states, 2 runs (64 to 70 atoms): 42 to 55 s each on 16 vCPUs (AMD EPYC).", "rev-vdW-DF2 force constants of an adsorbate by finite differences in the DFT code (70 atoms): 1,054 s on 16 vCPUs (Intel Xeon)."]}